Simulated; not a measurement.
{"formula": "K2Pt(IO3)6", "space_group": "R-3", "property": "Seebeck coefficient against doping and temperature", "of": {"carriers": "holes"}, "method": {"name": "Boltzmann equation at a constant relaxation time, on HSE06's bands with spin–orbit coupling, as our own script fitted them to its levels and r²SCAN's", "program": "The DFT code and BoltzTraP2 26.3.1", "known_error": "In our only tests with gaps over 1 eV in r²SCAN, on three oxides and TiCoSb, whose gaps reach 2.2 eV, it fell short of all 14 measured coefficients, typically by a third."}, "notes": ["BoltzTraP2 interpolated the bands from 41 k-points that symmetry leaves distinct, and misses further points near the edges by about 2 meV.", "Each mass is that of one parabolic band with as many holes and the same conductivity or Seebeck coefficient.", "The values without an axis are for grains of all orientations side by side.", "While one sign of carrier conducts, the coefficient depends on how the relaxation time changes with energy, and not on its length. The second set of values has scattering in proportion to the density of states, which in doped crystals missed measurements by more, nearly always falling short, and sometimes had the wrong sign.", "The highest power factor is sought among the dopings of 10¹⁷ to 10²¹ per cm³ that give the coefficient the carriers' own sign, and leave the Fermi level within 0.5 eV of the gap.", "Doping only moves the Fermi level in the static crystal's bands, which is crude at 10²¹ per cm³. Phonon drag and polarons are left out, and whether the crystal can be so doped or so heated isn't calculated.", "The remaining notes are on the crystal's structure and ground state.", "In our tests on compounds of Rh, Ir, Pd, Pt or Au with oxygen or a halogen, the gap in r²SCAN was typically 30 to 50% narrower than HSE06's, which may itself be too wide.", "With spin–orbit coupling a gap in r²SCAN is usually too narrow, so it needn't be nearer the real one than the gap without."], "caution": "Some of these results are doubtful; see the notes after them.", "structure": {"cell": {"a": 11.241, "c": 11.403}, "sites": [["K", "6c", 0, 0, 0.3247], ["Pt", "3a", 0, 0, 0], ["I", "18f", 0.0182, 0.4093, 0.7749], ["O", "18f", 0.0536, 0.5716, 0.3607], ["O", "18f", 0.0744, 0.9121, 0.108], ["O", "18f", 0.0672, 0.5399, 0.119]], "relaxed_in": "r²SCAN", "starting_structure": "a calculated one from the Materials Cloud three-dimensional crystals database, as copied in the data set Massive Atomic Diversity"}, "values": {"net_doping_per_cm3": [1e+18, 1e+19, 1e+20, 1e+21], "seebeck_coefficient_microvolt_per_K": {"300 K": [704, 506, 310, 122], "600 K": [742, 543, 344, 137], "900 K": [758, 559, 360, 154]}, "seebeck_coefficient_with_scattering_by_density_of_states_microvolt_per_K": {"300 K": [652, 455, 263, 123], "600 K": [749, 551, 353, 162], "900 K": [770, 572, 373, 171]}, "seebeck_coefficient_by_axis_microvolt_per_K": {"a": {"300 K": [695, 497, 301, 114], "600 K": [736, 538, 339, 132], "900 K": [755, 556, 357, 152]}, "c": {"300 K": [734, 536, 339, 144], "600 K": [756, 558, 359, 149], "900 K": [765, 567, 367, 159]}}, "conductivity_over_relaxation_time_1e18_per_ohm_m_s": {"300 K": [0.0032, 0.032, 0.31, 2.4], "600 K": [0.002, 0.02, 0.2, 1.7], "900 K": [0.0015, 0.015, 0.15, 1.3]}, "conductivity_over_relaxation_time_by_axis_1e18_per_ohm_m_s": {"a": {"300 K": [0.0037, 0.036, 0.35, 2.6], "600 K": [0.0022, 0.022, 0.21, 1.8], "900 K": [0.0016, 0.016, 0.16, 1.3]}, "c": {"300 K": [0.0022, 0.022, 0.21, 1.9], "600 K": [0.0016, 0.016, 0.16, 1.5], "900 K": [0.0013, 0.013, 0.13, 1.1]}}, "fermi_level_below_the_valence_band_top_eV": {"300 K": [-0.16, -0.1, -0.04, 0.04], "600 K": [-0.37, -0.25, -0.13, 0.01], "900 K": [-0.58, -0.4, -0.22, -0.03]}, "conductivity_mass_in_electron_masses": {"300 K": [8.9, 8.9, 9.2, 12], "600 K": [14, 14, 14, 17], "900 K": [19, 19, 19, 22]}, "seebeck_mass_in_electron_masses": {"300 K": [5.1, 5.1, 5.1, 4.6], "600 K": [3.4, 3.4, 3.4, 2.7], "900 K": [2.6, 2.6, 2.5, 2.1]}, "highest_power_factor_over_relaxation_time_1e10_W_per_m_K2_s": {"300 K": 4.3, "600 K": 3.7, "900 K": 3.3}, "doping_at_that_power_factor_per_cm3": {"300 K": 5e+20, "600 K": 5e+20, "900 K": 6e+20}, "seebeck_coefficient_at_that_power_factor_microvolt_per_K": {"300 K": 184, "600 K": 199, "900 K": 200}, "gap_of_these_bands_eV": 3.93}, "ground_state": {"method": "r²SCAN", "program": "dft", "energy_above_hull_meV_per_atom": 0, "magnetic_order": "none"}, "notes_on_the_results": {"notes": ["The holes are so heavy that they may hop rather than move in bands, which the calculation assumes.", "The bands are r²SCAN's, corrected by a fit to HSE06's own levels at 40 k-points. Near the edges the fit misses a point that is left out of it by about 8 meV, on average.", "The bands have a gap of 3.93 eV, against a gap of 2.73 eV in r²SCAN with spin–orbit coupling.", "Within 0.3 eV of their top, the valence bands have maxima at Γ (one valley)."]}, "run_times": {"this_property": ["r²SCAN+SOC single point with band energies, 4 runs (27 atoms, 3×3×3 k-mesh): from 27 s (bands at 6 k-points) to 53 s (bands at 40 k-points) on 16 vCPUs, summing to 2.9 min.", "Gaussian-process model of a hybrid's correction to the bands, 4 runs: 1 s each on 4 vCPUs (Intel Xeon), summing to 4 s.", "HSE06+SOC single point with band energies, 6 runs (27 atoms, 3×3×3 k-mesh, light settings): from 5.8 min to 9.7 min (both of those: bands at 6 k-points) on 16 vCPUs (Intel Xeon), summing to 44 min.", "BoltzTraP2, band interpolation and Boltzmann transport (27 atoms, 16 bands, 41 irreducible k-points): 4 s on 4 vCPUs (Intel Xeon).", "BoltzTraP2, band interpolation and search for valleys (27 atoms, 16 bands, 41 irreducible k-points): 2 s on 4 vCPUs (Intel Xeon).", "Together these used 12 vCPU-hours."]}}